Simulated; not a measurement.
{"formula": "Cs2TlAl3F12", "space_group": "R-3m", "property": "refractive index and optical absorption", "method": {"name": "r²SCAN by independent particles, moved to HSE06's gap, without excitons, local fields, phonons or spin–orbit coupling", "program": "dft", "known_error": "In our tests on 54 crystals with direct gaps over 1.2 eV, it missed the refractive index measured below the gap by 3% on average, while Abbe numbers were about a quarter too high, and absorption near the edge was often only half the measured."}, "notes": ["The onsets share the error of HSE06's gap. In our tests on ten halides of Tl or Pb, HSE06 without spin–orbit coupling missed the measured gap by 0.3 eV on average, either way.", "In our tests on five halides of Tl or Pb, HSE06's gap with the coupling was 0.4 to 1.0 eV narrower than the measured one.", "Coordinates of k are in the reciprocal axes of the conventional cell.", "The remaining notes are on the crystal's structure and ground state.", "Without spin–orbit coupling, the gap in r²SCAN of a halide of Tl or Pb is typically about 10% too narrow.", "With spin–orbit coupling a gap in r²SCAN is usually too narrow, so it needn't be nearer the real one than the gap without."], "caution": "Some of these results are doubtful; see the notes after them.", "structure": {"cell": {"a": 7.063, "c": 19.203}, "sites": [["Cs", "6c", 0, 0, 0.3826], ["Tl", "3a", 0, 0, 0], ["Al", "9d", 0.5, 0, 0.5], ["F", "18h", 0.1247, 0.8753, 0.1568], ["F", "18h", 0.1471, 0.8529, 0.7428]], "relaxed_in": "r²SCAN", "starting_structure": "a calculated one from the Alexandria database"}, "values": {"refractive_index_at_long_wavelengths": 1.52, "electronic_permittivity": 2.31, "refractive_index_at_589_nm": 1.53, "birefringence_at_long_wavelengths": 0.002, "birefringence_at_589_nm": 0.003, "abbe_number": 61, "onset_of_direct_absorption_at_1_per_μm_eV": 6.99, "onset_above_band_gap_eV": 0.04, "onset_of_direct_absorption_at_10_per_μm_eV": 7.0, "direct_absorption_at_589_nm_per_μm": 0, "efficiency_of_an_ideal_solar_cell_0.5_μm_thick_by_direct_absorption_percent": 0.0}, "ground_state": {"method": "r²SCAN", "program": "dft", "energy_above_hull_meV_per_atom": 0, "magnetic_order": "none"}, "notes_on_the_results": {"notes": ["Every transition is moved up by 0.74 eV, which makes the least direct gap 6.99 eV, as in HSE06. The band gap in HSE06 is 6.95 eV, and without phonons nothing is absorbed between the two.", "The transition across r²SCAN's least direct gap, at the zone-boundary point k = (0.5, 0, 0.5), is allowed: its Kane energy 2|p|²/m is 2.23 eV, as a mean over polarisations (3.0 across c and 0.60 along c).", "Up to 14 eV, the mean ε₂, smoothed by 0.1 eV, has 5 peaks, of which the lowest in energy and the most prominent are 2.7 at 7.1 eV, 3.3 at 7.6 eV, 1.3 at 9.6 eV and 1.8 at 13.6 eV.", "Spin–orbit coupling, which is left out, narrows the least direct gap by 0.50 eV, and may move the onsets by as much."]}, "run_times": {"this_property": ["HSE06 single point with band energies (18 atoms, 25 k-points, bands at 4 k-points): 8 s on 16 vCPUs (AMD EPYC).", "r²SCAN single point with independent-particle optics (18 atoms, 4×4×4 k-mesh, 124 bands, k·p interpolation between the k-points): 24 s on 4 vCPUs (AMD EPYC).", "r²SCAN single point with independent-particle optics (18 atoms, 4×4×4 k-mesh, 1 k-point for the optics, 40 empty bands): 10 s on 4 vCPUs (AMD EPYC).", "Together these used 4.4 vCPU-minutes."]}}